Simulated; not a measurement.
{"formula": "Sr3CaRh8", "space_group": "R3m", "property": "plasma frequency and Fermi velocity", "method": {"name": "r²SCAN", "program": "The DFT code and BoltzTraP2 26.3.1", "known_error": "In our tests on 28 metals, its plasma frequencies missed the measured ones by 13% in the median and were mostly too high, most of all in the magnets Fe and FeSn, at 1.7 and 2.6 times the measured."}, "notes": ["BoltzTraP2 interpolated the bands from 1794 irreducible k-points. The sums over the Fermi surface are at 300 K, without spin–orbit coupling. The plasma frequency is Drude's, unscreened. All electrons are taken to have one mean free path λ, which isn't calculated. Correlations that make electrons heavier are left out.", "These are the figures of the magnetic order that is given, and can change much with that order."], "caution": "The crystal's structure or ground state is in some doubt; see the notes after the results.", "structure": {"cell": {"a": 5.409, "c": 26.453}, "sites": [["Sr", "3a", 0, 0, 0], ["Sr", "3a", 0, 0, 0.1255], ["Sr", "3a", 0, 0, 0.5006], ["Ca", "3a", 0, 0, 0.6252], ["Rh", "3a", 0, 0, 0.3126], ["Rh", "3a", 0, 0, 0.8128], ["Rh", "9b", 0.1657, 0.8343, 0.8974], ["Rh", "9b", 0.1679, 0.8321, 0.3948]], "relaxed_in": "r²SCAN", "starting_structure": "a calculated one from the Alexandria database"}, "values": {"plasma_frequency_eV": 4.17, "rms_fermi_velocity_1e5_m_per_s": 4.08, "resistivity_times_mean_free_path_1e-16_ohm_m2": 14.6, "lowest_plasma_frequency_eV": 3.9, "highest_plasma_frequency_eV": 4.29, "resistivity_times_mean_free_path_along_best_axis_1e-16_ohm_m2": 13.9, "resistivity_times_mean_free_path_along_worst_axis_1e-16_ohm_m2": 16.3, "spin_polarisation_of_current_percent": 41}, "ground_state": {"method": "r²SCAN", "program": "dft", "energy_above_hull_meV_per_atom": 10, "magnetic_order": "ferromagnetic", "kind_of_order_is_decided_in_this_method": false}, "notes_on_the_results": {"notes": ["The plasma frequency is 4.29 eV in the ab plane and 3.90 along c, with a root mean square of 4.17.", "The resistivity times λ is 13.9 × 10⁻¹⁶ Ω m² in the ab plane and 16.3 along c, with a harmonic mean of 14.6.", "The mean plasma frequency is 3.50 eV for the majority spin and 2.26 eV for the minority spin, which add in squares. In these sums the two spins have 0.25 and 0.49 states per eV and atom, with root-mean-square velocities of 5.85 and 2.73 × 10⁵ m/s. With one relaxation time, the current's spin polarisation is 41%, in favour of the majority spin.", "The remaining notes are on the crystal's structure and ground state.", "The magnetic order is undecided, since the lowest states are too close to rank with confidence. DFT often gives a metal weak moments that the real one lacks, so this one's may not be real.", "The ground state leaves out spin–orbit coupling, which is strong on Rh, and can change or remove the moments, and with them the order and any gap."]}, "run_times": {"this_property": ["r²SCAN single point with band energies, 13 runs (12 atoms, 500 k-points, spin-polarised): from 32 s (bands at 48 k-points) to 96 s (bands at 320 k-points) on 16 vCPUs (AMD EPYC), summing to 15 min.", "BoltzTraP2, band interpolation and Boltzmann transport, 5 runs (12 atoms, 25 bands): from 7 s (48 irreducible k-points) to 36 s (1,794 irreducible k-points) on 4 vCPUs (AMD EPYC), summing to 85 s.", "Together these used 4.1 vCPU-hours."]}}